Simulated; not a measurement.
{"formula": "CoPt12Sn3", "space_group": "P4/mmm", "property": "electric field gradients and quadrupole couplings", "method": {"name": "r²SCAN", "program": "dft", "known_error": "These runs use the DFT code's usual PAW data, as the ground state did."}, "notes": ["The gradients are for atoms at rest. Vzz is the tensor's principal value of largest size. A coupling is the size of eQVzz/h, for the isotope's tabulated quadrupole moment Q (Stone, IAEA, INDC(NDS)-0833, 2021). A site's number counts its element's sites in the structure's order.", "Spin–orbit coupling is left out, which can move the gradients at and beside Pt and Sn. In our tests it moved some heavy elements' by next to nothing, and Bi's in Bi₂Se₃ by over half.", "The gradients are those of the magnetic state, whose order, uneven filling of the orbitals or slight distortion can give a site a gradient or an asymmetry that the structure's symmetry forbids. Where it makes a site's atoms differ, the largest is given. An NQR line leaves out the hyperfine field of that order, which would split it.", "The remaining notes are on the crystal's structure and ground state.", "r²SCAN puts the magnetic metals Cr, Fe and Co too low in energy beside many of their compounds, so one that has been made can seem unstable, most of all where that element is among its competing phases.", "r²SCAN can give a metal moments that are too large, or that the real one lacks, and can choose the wrong order."], "caution": "Some of these results are doubtful; see the notes after them.", "structure": {"cell": {"a": 3.987, "c": 15.975}, "sites": [["Co", "1a", 0, 0, 0], ["Pt", "1c", 0.5, 0.5, 0], ["Pt", "1d", 0.5, 0.5, 0.5], ["Pt", "2h", 0.5, 0.5, 0.2463], ["Pt", "4i", 0, 0.5, 0.117], ["Pt", "4i", 0, 0.5, 0.3727], ["Sn", "1b", 0, 0, 0.5], ["Sn", "2g", 0, 0, 0.2427]], "relaxed_in": "r²SCAN", "starting_structure": "a calculated one from the Alexandria database"}, "values": {"sites": {"Co": {"Vzz_1e21_V_per_m2": -3.2, "asymmetry": 0.0, "isotope": "59Co", "quadrupole_coupling_size_MHz": 32.4, "highest_NQR_line_MHz": 6.95}, "Pt1": {"Vzz_1e21_V_per_m2": -4.62, "asymmetry": 0.0, "Vzz_axis": "along c"}, "Pt2": {"Vzz_1e21_V_per_m2": -16.1, "asymmetry": 0.0, "Vzz_axis": "along c"}, "Pt3": {"Vzz_1e21_V_per_m2": -15.9, "asymmetry": 0.0, "Vzz_axis": "along c"}, "Pt4": {"Vzz_1e21_V_per_m2": -9.31, "asymmetry": 0.05, "Vzz_axis": "at right angles to c"}, "Pt5": {"Vzz_1e21_V_per_m2": -16.4, "asymmetry": 0.04, "Vzz_axis": "at right angles to c"}, "Sn1": {"Vzz_1e21_V_per_m2": 1.07, "asymmetry": 0.0}, "Sn2": {"Vzz_1e21_V_per_m2": 0.89, "asymmetry": 0.0}}}, "ground_state": {"method": "r²SCAN", "program": "dft", "energy_above_hull_meV_per_atom": 11, "magnetic_order": "antiferromagnetic", "kind_of_order_is_decided_in_this_method": false}, "notes_on_the_results": {"notes": ["By Löwdin's projections in the DFT code, Pt2's d orbitals hold 9.07 electrons, and dxy + dx²−y² − (dxz + dyz)/2 − dz² is +0.01, with z along the axis of Vzz; Pt3's d orbitals hold 9.07 electrons, and dxy + dx²−y² − (dxz + dyz)/2 − dz² is +0.01, with z along the axis of Vzz; Pt5's d orbitals hold 9.06 electrons, and dxy + dx²−y² − (dxz + dyz)/2 − dz² is +0.02, with z along the axis of Vzz. These counts move charge from anions to cations, so they compare only between sites with like neighbours, and to about 0.03 electron. A positive imbalance makes Vzz more positive, but uneven p orbitals, which aren't counted, often outweigh it.", "The gradient at Pt1, Pt2, Pt3, Pt4 and Pt5 is what is left of large parts that cancel.", "At Co, Sn1 and Sn2, a coarser mesh of k-points may change the gradient by up to a quarter, or by 0.04 × 10²¹ V/m² where it is small.", "We haven't compared a gradient at Pt1, Pt2, Pt3, Pt4 and Pt5 with measurement, so the known error doesn't cover it.", "The remaining notes are on the crystal's structure and ground state.", "The magnetic order is undecided, since the lowest states are too close to rank with confidence."]}, "run_times": {"this_property": ["r²SCAN single point with electric field gradients (32 atoms, 196 k-points, spin-polarised): 5.6 min on 16 vCPUs (Intel Xeon).", "r²SCAN single point with electric field gradients on a coarser k-mesh as a check (32 atoms, 128 k-points, spin-polarised): 2.3 min on 16 vCPUs (Intel Xeon).", "r²SCAN single point (32 atoms, 576 k-points, spin-polarised): 4.9 min on 16 vCPUs (Intel Xeon).", "Together these used 3.4 vCPU-hours."]}}